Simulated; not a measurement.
{"series": "CH3NC* → CH2NC* + H*, on the clean faces of conductors", "what_changes": "the face", "about": "These values are gathered from the members' own records, and the series may have further members that aren't given here. A pair of members is compared in the methods that have both. The methods disagree on it if two put it in opposite orders, each by more than any stated margin, and it's otherwise too close to tell if one is within that margin. Signs are counted likewise. A percentage is null where the mean size is within the margin. Agreement between methods doesn't show that they're right.", "quantities": [{"quantity": "the reaction's energy, in eV", "methods_and_checks": ["Plane-wave PAW DFT. rev-vdW-DF2 made the structures and vibrations, from starts that learned potentials proposed, and r²SCAN+rVV10, optB88-vdW and RPBE are single points on those structures. optB88-vdW is close kin to rev-vdW-DF2, so their agreement shows little, and RPBE has no dispersion, so it binds large fragments too weakly. A star marks what is adsorbed. Each fragment is alone in its cell on a clean face, where a film that grows is crowded and rough. Energies are electronic, with no zero-point energy unless they say so. Against 9 binding energies of H, O and small molecules on Ru, Rh and Ir, derived from measurements, the mean absolute error was 0.33 eV (29% of the mean size) in rev-vdW-DF2, 0.49 (43%) in r²SCAN+rVV10, 0.33 (29%) in optB88-vdW and 0.29 (25%) in RPBE. In rev-vdW-DF2, all of them were too strong. RPBE's error is mostly that of NH₃ and two alkanes, which it binds too weakly or not at all. In rev-vdW-DF2, 7 differences between them of over 0.2 eV (0.61 on average) were 25% off, and 100% had the right sign. So rev-vdW-DF2 missed our pass mark (0.2 eV and 25%, with differences under 50% off and 85% right in sign). Trends between faces are barely tested. No measured case had a halogen, a precursor or a large ligand, or was on Mo or a compound."], "members": [{"member": "C54-TiSi₂(131)", "rev-vdW-DF2": 0.5, "r²SCAN+rVV10": 0.54, "optB88-vdW": 0.49, "RPBE": 0.56}, {"member": "Co(0001)", "rev-vdW-DF2": 0.31, "r²SCAN+rVV10": 0.38, "optB88-vdW": 0.39, "RPBE": 0.6}, {"member": "CoAl(110)", "rev-vdW-DF2": 0.14, "r²SCAN+rVV10": 0.21, "optB88-vdW": 0.17, "RPBE": 0.1}, {"member": "CoSi(100)", "rev-vdW-DF2": 0.58, "r²SCAN+rVV10": 0.55, "optB88-vdW": 0.61, "RPBE": 0.96}, {"member": "CsCl-type RuSi(110)", "rev-vdW-DF2": 0.76, "r²SCAN+rVV10": 0.79, "optB88-vdW": 0.86, "RPBE": 1.3}, {"member": "Cu(111)", "rev-vdW-DF2": 0.81, "r²SCAN+rVV10": 0.75, "optB88-vdW": 0.85, "RPBE": 0.85}, {"member": "Ir(111)", "rev-vdW-DF2": 0.15, "r²SCAN+rVV10": 0.13, "optB88-vdW": 0.24, "RPBE": 0.46}, {"member": "IrAl(110)", "rev-vdW-DF2": 0.29, "r²SCAN+rVV10": 0.2, "optB88-vdW": 0.37, "RPBE": 0.72}, {"member": "MnP-type RhSi(011)", "rev-vdW-DF2": 0.13, "r²SCAN+rVV10": 0.04, "optB88-vdW": 0.1, "RPBE": 0.16}, {"member": "Mo(110)", "rev-vdW-DF2": 0.01, "r²SCAN+rVV10": -0.03, "optB88-vdW": 0.08, "RPBE": 0.19}, {"member": "Mo(111)", "rev-vdW-DF2": -0.07, "r²SCAN+rVV10": -0.15, "optB88-vdW": -0.03, "RPBE": 0.06}, {"member": "Mo₅Si₃(110)", "rev-vdW-DF2": 0.05, "r²SCAN+rVV10": 0.1, "optB88-vdW": 0.05, "RPBE": -0.07}, {"member": "Ni(111)", "rev-vdW-DF2": 0.39, "r²SCAN+rVV10": 0.45, "optB88-vdW": 0.44, "RPBE": 0.52}, {"member": "Rh(111)", "rev-vdW-DF2": 0.18, "r²SCAN+rVV10": 0.13, "optB88-vdW": 0.24, "RPBE": 0.29}, {"member": "RhAl(110)", "rev-vdW-DF2": 0.62, "r²SCAN+rVV10": 0.58, "optB88-vdW": 0.71, "RPBE": 1.07}, {"member": "Ru(0001)", "rev-vdW-DF2": -0.01, "r²SCAN+rVV10": -0.03, "optB88-vdW": 0.06, "RPBE": 0.08}, {"member": "RuAl(110)", "rev-vdW-DF2": 0.28, "r²SCAN+rVV10": 0.22, "optB88-vdW": 0.31, "RPBE": 0.29}, {"member": "ScSi(010)", "rev-vdW-DF2": 0.35, "r²SCAN+rVV10": 0.38, "optB88-vdW": 0.31, "RPBE": 0.45}, {"member": "W(110)", "rev-vdW-DF2": 0.0, "r²SCAN+rVV10": -0.05, "optB88-vdW": 0.07, "RPBE": 0.15}, {"member": "δ-Ni₂Si(100)", "rev-vdW-DF2": 0.57, "r²SCAN+rVV10": 0.59, "optB88-vdW": 0.58, "RPBE": 0.66}], "agreement": {"margin": 0.05, "all methods but RPBE": {"on_each_member's_sign": {"agree": 14, "disagree": 0, "too_close_to_tell": 6}, "on_each_pair's_order": {"agree": 154, "disagree": 4, "too_close_to_tell": 32}}, "all methods": {"on_each_member's_sign": {"agree": 14, "disagree": 2, "too_close_to_tell": 4}, "on_each_pair's_order": {"agree": 139, "disagree": 18, "too_close_to_tell": 33}}, "r²SCAN+rVV10 against rev-vdW-DF2": {"on_each_member's_sign": {"agree": 15, "disagree": 0, "too_close_to_tell": 5}, "on_each_pair's_order": {"agree": 162, "disagree": 1, "too_close_to_tell": 27}, "mean_difference": -0.013, "mean_absolute_difference_as_percent_of_the_mean_size": 16.1, "mean_absolute_difference_in_changes_between_members_as_percent_of_their_mean_size": 20.5}, "optB88-vdW against rev-vdW-DF2": {"on_each_member's_sign": {"agree": 15, "disagree": 0, "too_close_to_tell": 5}, "on_each_pair's_order": {"agree": 161, "disagree": 1, "too_close_to_tell": 28}, "mean_difference": 0.043, "mean_absolute_difference_as_percent_of_the_mean_size": 16.5, "mean_absolute_difference_in_changes_between_members_as_percent_of_their_mean_size": 15.2}, "RPBE against rev-vdW-DF2": {"on_each_member's_sign": {"agree": 15, "disagree": 1, "too_close_to_tell": 4}, "on_each_pair's_order": {"agree": 149, "disagree": 11, "too_close_to_tell": 30}, "mean_difference": 0.168, "mean_absolute_difference_as_percent_of_the_mean_size": 59.4, "mean_absolute_difference_in_changes_between_members_as_percent_of_their_mean_size": 64.4}}}, {"quantity": "the barrier, as the rise from the reactants to the highest of them, the top and the products, in eV", "methods_and_checks": ["Plane-wave PAW DFT. rev-vdW-DF2 made the structures and vibrations, from starts that learned potentials proposed, and r²SCAN+rVV10, optB88-vdW and RPBE are single points on those structures. optB88-vdW is close kin to rev-vdW-DF2, so their agreement shows little, and RPBE has no dispersion, so it binds large fragments too weakly. A star marks what is adsorbed. Each fragment is alone in its cell on a clean face, where a film that grows is crowded and rough. Energies are electronic, with no zero-point energy unless they say so. Against 15 barriers of small molecules on Ru, Rh, Ir and NiAl, derived from measurements (three are those of functionals that match molecular beams, one of them RPBE), the mean absolute error was 0.41 eV (46% of the mean size) in rev-vdW-DF2, 0.50 (55%) in r²SCAN+rVV10, 0.35 (39%) in optB88-vdW and 0.16 (18%) in RPBE. On average rev-vdW-DF2 put the 7 from the gas 0.56 eV (77%) too low, the 5 splittings on the surface 0.29 eV (31%) too low and the 3 recombinations 0.28 eV (22%) too high. In rev-vdW-DF2, 29 differences between them of over 0.2 eV (0.87 on average) were 58% off, and 86% had the right sign. So rev-vdW-DF2 missed our pass mark (0.2 eV and 25%, with differences under 50% off and 85% right in sign). RPBE met it. Trends between faces are barely tested. No measured case had a halogen, a precursor or a large ligand, or was on Mo or a silicide."], "members": [{"member": "C54-TiSi₂(131)", "rev-vdW-DF2": 0.84, "r²SCAN+rVV10": 0.87, "optB88-vdW": 0.9, "RPBE": 1.02}, {"member": "Co(0001)", "rev-vdW-DF2": 0.98, "r²SCAN+rVV10": 1.1, "optB88-vdW": 1.1, "RPBE": 1.45}, {"member": "CoAl(110)", "rev-vdW-DF2": 1.14, "r²SCAN+rVV10": 1.17, "optB88-vdW": 1.2, "RPBE": 1.34}, {"member": "CoSi(100)", "rev-vdW-DF2": 1.05, "r²SCAN+rVV10": 1.08, "optB88-vdW": 1.14, "RPBE": 1.44}, {"member": "CsCl-type RuSi(110)", "rev-vdW-DF2": 1.3, "r²SCAN+rVV10": 1.35, "optB88-vdW": 1.42, "RPBE": 1.93}, {"member": "Cu(111)", "rev-vdW-DF2": 1.46, "r²SCAN+rVV10": 1.47, "optB88-vdW": 1.5, "RPBE": 1.68}, {"member": "Ir(111)", "rev-vdW-DF2": 0.76, "r²SCAN+rVV10": 0.71, "optB88-vdW": 0.92, "RPBE": 1.32}, {"member": "IrAl(110)", "rev-vdW-DF2": 1.18, "r²SCAN+rVV10": 1.24, "optB88-vdW": 1.22, "RPBE": 1.46}, {"member": "MnP-type RhSi(011)", "rev-vdW-DF2": 1.26, "r²SCAN+rVV10": 1.31, "optB88-vdW": 1.25, "RPBE": 1.25}, {"member": "Mo(110)", "rev-vdW-DF2": 0.94, "r²SCAN+rVV10": 0.99, "optB88-vdW": 1.02, "RPBE": 1.06}, {"member": "Mo(111)", "rev-vdW-DF2": 0.69, "r²SCAN+rVV10": 0.68, "optB88-vdW": 0.78, "RPBE": 0.85}, {"member": "Mo₅Si₃(110)", "rev-vdW-DF2": 0.86, "r²SCAN+rVV10": 0.94, "optB88-vdW": 0.87, "RPBE": 0.84}, {"member": "Ni(111)", "rev-vdW-DF2": 1.15, "r²SCAN+rVV10": 1.07, "optB88-vdW": 1.26, "RPBE": 1.57}, {"member": "Rh(111)", "rev-vdW-DF2": 0.88, "r²SCAN+rVV10": 0.76, "optB88-vdW": 1.01, "RPBE": 1.26}, {"member": "RhAl(110)", "rev-vdW-DF2": 1.4, "r²SCAN+rVV10": 1.5, "optB88-vdW": 1.44, "RPBE": 1.67}, {"member": "Ru(0001)", "rev-vdW-DF2": 0.73, "r²SCAN+rVV10": 0.73, "optB88-vdW": 0.83, "RPBE": 0.96}, {"member": "RuAl(110)", "rev-vdW-DF2": 0.94, "r²SCAN+rVV10": 0.96, "optB88-vdW": 0.99, "RPBE": 1.16}, {"member": "ScSi(010)", "rev-vdW-DF2": 1.04, "r²SCAN+rVV10": 1.1, "optB88-vdW": 1.02, "RPBE": 1.16}, {"member": "W(110)", "rev-vdW-DF2": 0.89, "r²SCAN+rVV10": 0.97, "optB88-vdW": 0.95, "RPBE": 0.99}, {"member": "δ-Ni₂Si(100)", "rev-vdW-DF2": 0.99, "r²SCAN+rVV10": 1.02, "optB88-vdW": 1.05, "RPBE": 1.1}], "agreement": {"margin": 0.05, "all methods but RPBE": {"on_each_member's_sign": {"agree": 20, "disagree": 0}, "on_each_pair's_order": {"agree": 141, "disagree": 5, "too_close_to_tell": 44}}, "all methods": {"on_each_member's_sign": {"agree": 20, "disagree": 0}, "on_each_pair's_order": {"agree": 124, "disagree": 31, "too_close_to_tell": 35}}, "r²SCAN+rVV10 against rev-vdW-DF2": {"on_each_member's_sign": {"agree": 20, "disagree": 0}, "on_each_pair's_order": {"agree": 155, "disagree": 0, "too_close_to_tell": 35}, "mean_difference": 0.027, "mean_absolute_difference_as_percent_of_the_mean_size": 5.2, "mean_absolute_difference_in_changes_between_members_as_percent_of_their_mean_size": 25.4}, "optB88-vdW against rev-vdW-DF2": {"on_each_member's_sign": {"agree": 20, "disagree": 0}, "on_each_pair's_order": {"agree": 152, "disagree": 1, "too_close_to_tell": 37}, "mean_difference": 0.0695, "mean_absolute_difference_as_percent_of_the_mean_size": 7.1, "mean_absolute_difference_in_changes_between_members_as_percent_of_their_mean_size": 21.4}, "RPBE against rev-vdW-DF2": {"on_each_member's_sign": {"agree": 20, "disagree": 0}, "on_each_pair's_order": {"agree": 134, "disagree": 24, "too_close_to_tell": 32}, "mean_difference": 0.252, "mean_absolute_difference_as_percent_of_the_mean_size": 24.9, "mean_absolute_difference_in_changes_between_members_as_percent_of_their_mean_size": 79.6}}}]}